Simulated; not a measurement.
{"formula": "Ca4MgZn2", "space_group": "R-3m", "property": "Bader charges", "method": {"name": "r²SCAN, with Bader's analysis of the density", "program": "our DFT code", "known_error": "In our tests on over 100 crystals, our DFT code's and VASP's mean charges of an element differed by 0.01 e in the median, and by about 0.3 e at most, in perchlorates, where our DFT code's match a calculation with all the electrons."}, "notes": ["Sites are numbered by element in the order of the structure's list, and are given only where an element's atoms differ by 0.05 e or more.", "A Bader charge is not an oxidation state: in a salt it's usually smaller, and in an alloy it also counts how the atoms share the space.", "Our own script averages the atoms' charges, and gives any maximum of the density on a bond between two like atoms of a non-metal or metalloid to those atoms.", "Electrons between the atoms, as in an electride, count as an atom's unless the density has a maximum there."], "structure": {"cell": {"a": 5.315, "c": 25.147}, "sites": [["Ca", "6c", 0, 0, 0.1302], ["Ca", "6c", 0, 0, 0.3838], ["Mg", "3a", 0, 0, 0], ["Zn", "6c", 0, 0, 0.2577]], "relaxed_in": "r²SCAN", "starting_structure": "a calculated one from the Alexandria database"}, "values": {"mean_charges_e": {"Ca": 1.2, "Mg": -0.37, "Zn": -2.21}, "charges_of_unlike_sites_e": {"Ca1": 1.15, "Ca2": 1.24}, "mean_basin_volumes_Å3": {"Ca": 18.8, "Mg": 28.9, "Zn": 50.4}}, "ground_state": {"method": "r²SCAN", "program": "our DFT code", "energy_above_hull_meV_per_atom": 68, "magnetic_order": "none"}, "run_times": {"this_property": ["Our DFT code, r²SCAN single point with Bader charges (7 atoms, 500 k-points): 15 s on 4 vCPUs (AMD EPYC)."]}}